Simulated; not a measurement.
{"formula": "AgAlTeS", "space_group": "I2_12_12_1", "property": "electronic permittivity and Born charges", "method": {"name": "HSE06 perturbation theory, with the ions held, on the structure from r²SCAN+rVV10", "program": "dft", "known_error": "In our tests of HSE06 on 19 crystals without moments, the electronic permittivity was typically 2% from the measured one, and at worst 35% too low."}, "notes": ["The indices and the reflectance, at normal incidence, hold well below the gap and above the vibrations, and the polarisability is by Clausius and Mossotti's relation. A single permittivity is a mean over directions, and the single index and the reflectance follow from the mean electronic permittivity. The principal indices are listed lowest first, and the birefringence is their spread.", "Tensors have x along a and y in the plane of a and b, and a Born tensor is that of the atom at its site's listed position, with a row for each direction of the field.", "The structure's stability wasn't tested in HSE06.", "The values leave out spin–orbit coupling.", "The remaining notes are on the crystal's structure and ground state.", "r²SCAN+rVV10 puts Cu's and Ag's filled d levels too high, so such a compound's gap is typically 0.6 to 1.1 eV too narrow, and can close."], "caution": "Some of these results are doubtful; see the notes after them.", "values": {"electronic_permittivity": 6.21, "refractive_index": 2.49, "principal_refractive_indices": [2.466, 2.479, 2.533], "birefringence": 0.067, "reflectance_below_the_gap": 0.183, "electronic_polarisability_Å3_per_formula_unit": 15.3, "electronic_permittivity_tensor": [[6.08, 0, 0], [0, 6.42, 0], [0, 0, 6.14]], "born_charges_e": [{"site": "Ag", "mean": 1.13, "tensor": [[1.14, 0.13, 0], [0.06, 1.24, 0], [0, 0, 1.02]]}, {"site": "Al", "mean": 2.59, "tensor": [[2.54, 0.1, 0], [-0.15, 2.57, 0], [0, 0, 2.66]]}, {"site": "Te", "mean": -1.53, "tensor": [[-1.26, 0, 0], [0, -1.66, -0.46], [0, -0.4, -1.66]]}, {"site": "S", "mean": -2.2, "tensor": [[-2.43, 0, -0.75], [0, -2.15, 0], [-0.7, 0, -2.02]]}]}, "structure": {"cell": {"a": 5.844, "b": 6.264, "c": 11.018}, "sites": [["Ag", "4c", 0, 0.25, 0.0933], ["Al", "4c", 0, 0.25, 0.6125], ["Te", "4a", 0.2596, 0, 0.25], ["S", "4b", 0.25, 0.5547, 0]], "relaxed_in": "r²SCAN+rVV10", "starting_structure": "a calculated one from the Open Quantum Materials Database"}, "ground_state": {"method": "r²SCAN+rVV10", "program": "dft", "energy_above_hull_meV_per_atom": 66, "magnetic_order": "none"}, "notes_on_the_results": {"notes": ["Where the gap without exact exchange is narrow or closed, as it is here, HSE06's electronic permittivity can be far off."]}, "run_times": {"this_property": ["HSE06 single point (8 atoms, 3×3×3 k-mesh): 11 s on 16 vCPUs (AMD EPYC).", "HSE06 DFPT permittivity and Born charges with their ground state (8 atoms, 3×3×3 k-mesh, 4×4×4 k-mesh for the field's response in a reduced basis, 8×8×8 k-mesh for the sum of the electric susceptibility, 2×2×2 k-mesh for the exact exchange in that response): 16 min on 32 vCPUs (AMD EPYC).", "Together these used 8.4 vCPU-hours."]}}